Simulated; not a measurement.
{"formula": "NbN", "space_group": "Fm-3m", "property": "dilute substitutional solute", "of": {"solute": "Si"}, "method": {"name": "r²SCAN supercell, relaxed in a fixed cell and corrected for its strain", "program": "dft", "known_error": "In pure non-magnetic metals, plain r²SCAN missed 22 measured heats of solution by 0.13 eV on average and up to 0.5, 32 changes of volume by 0.6 Å³ and up to 3.8, with transition metals' the worst, and 18 bindings with a vacancy by 0.07 eV and up to 0.2, and all three heats at saturation were 0.3 to 0.7 eV too high; no compound was checked."}, "notes": ["One atom of Si took the place of one of Nb or N in a supercell of 54 atoms that repeats every 9.4 Å, and the atoms were relaxed in the fixed cell. Each of two unlike sites was calculated.", "No site between the atoms was calculated. Each relaxation kept its starting symmetry, so a lower form with less would have been missed. Zero-point motion and the entropy of vibrations are left out.", "The remaining notes are on the crystal's structure and ground state.", "A real form can lie above another if it is made at high pressure or temperature. DFT can also misrank two forms, as r²SCAN puts rutile above anatase, and hcp Co above bcc."], "caution": "Some of these results are doubtful; see the notes after them.", "structure": {"cell": {"a": 4.411}, "sites": [["Nb", "4a", 0, 0, 0], ["N", "4b", 0.5, 0.5, 0.5]], "relaxed_in": "r²SCAN", "starting_structure": "a measured one from the Crystallography Open Database"}, "values": {"replaces": "Nb", "heat_of_solution_from_its_element_eV": 0.58, "chemical_potential_of_the_replaced_atom_for_that_heat_from_its_element_eV": -0.69, "heat_of_solution_at_saturation_eV": 1.4, "change_of_volume_Å3_per_solute_atom": -4.7, "strongest_binding_with_a_neighbouring_vacancy_that_is_not_rare_at_that_chemical_potential_eV": null}, "ground_state": {"method": "r²SCAN", "program": "dft", "energy_above_hull_meV_per_atom": 231, "magnetic_order": "none"}, "notes_on_the_results": {"notes": ["With a vacancy of N at 2.21 Å, a check fails. The crystal itself has a lower form, into which the defect lets it relax. With the atom put back, the supercell of 54 atoms relaxes to 21 meV per atom under the crystal, or 1.16 eV in all. There N has moved furthest, by 0.24 Å, and to within 0.1 Å the space group is I4mm. So any figure below for the binding energy is only as calculated, and doesn't count as a value.", "Its heat of solution on Nb is 0.58 eV, counted from Si (space group Fd-3m). That is for the growth of the host that favours the solute most, with a chemical potential, counted from the element at 0 K, of −0.69 eV for Nb, in equilibrium with solid Nb₅N₆ from the Materials Project. It would be 3.19 eV on N, in the growth that favours each. At saturation the heat on Nb is 1.40 eV, with chemical potentials, counted from the elements at 0 K, of −0.82 eV for Si and −0.69 eV for Nb, in equilibrium with solid Nb₅N₆ from the Materials Project and solid Nb₅Si₃ from the Materials Project. The higher that is, the less dissolves. The host lies 128 meV per atom above its competing phases, which set the chemical potentials. Its own atoms' are on average that much higher, and one element's may be several times that, which would shift the heats.", "Relaxing moves the nearest atoms: 6 N by 0.32 Å inwards on average. By the cell's stress and the host's bulk modulus, each atom of Si would shrink the crystal by 4.7 Å³, or 44% of a mean atom's volume. For the fixed cell's strain, 0.03 eV has been taken off its energy there. No moment was put on the solute.", "Its binding energy with a vacancy of N at 2.21 Å is −1.15 eV, so they repel. There the Si, which is on Nb, moves 0.55 Å towards the empty site, which is 25% of the way. With other neighbours it is 0.06 eV for Nb at 3.12 Å. Each is counted from the solute and the vacancy in cells of their own, with every cell corrected for its strain. A lone vacancy takes −1.14 eV on N and −0.74 eV on Nb, in the growth for which the heat of solution is given. A kind that takes over 0.3 eV more than the cheapest is rare, and its binding doesn't count.", "With a vacancy of Nb at 3.12 Å, a check fails. The crystal itself has a lower form, into which the defect lets it relax. With the atom put back, the supercell of 54 atoms relaxes to 26 meV per atom under the crystal, or 1.38 eV in all. There Nb has moved furthest, by 0.23 Å, and to within 0.1 Å the space group is Imm2. That bears on no value, but does on any figure above for that site or pair.", "The remaining notes are on the crystal's structure and ground state.", "The crystal lies 231 meV per atom above another structure of this formula, one built by analogy with a form of TaN, in space group P-62m.", "Another structure of this formula, one from the Materials Project in space group P-6m2, lies 225 meV per atom below the crystal."]}, "run_times": {"this_property": ["Choice of a supercell: 3 s on 16 vCPUs (AMD EPYC).", "r²SCAN single point, 5 runs: from 5 s (2 atoms, 18×18×18 k-mesh) to 57 s (53 atoms, 6×6×6 k-mesh) on 4 vCPUs, summing to 1.8 min.", "r²SCAN single point, 12 runs: from 14 s to 96 s (both of those: 54 atoms, 6×6×6 k-mesh) on 16 vCPUs (AMD EPYC), summing to 8.1 min.", "r²SCAN relaxation in a fixed cell, 10 runs (3×3×3 k-mesh): from 11 s (54 atoms, 4 steps) to 59 s (53 atoms, 14 steps) on 16 vCPUs, summing to 4.6 min.", "r²SCAN relaxation in a fixed cell (53 atoms, 3×3×3 k-mesh, 8 steps): 3 s on one H100 GPU.", "r²SCAN relaxation in a fixed cell (54 atoms, 3×3×3 k-mesh, 4 steps): 23 s on 4 vCPUs (AMD EPYC 9R45).", "Together these used 3.5 vCPU-hours and 3 s of an H100.", "Its runs, timed or not, include those on the perfect crystal, but not any shared ones behind its elements' energies and its competing phases."]}}